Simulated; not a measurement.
{"material": "amorphous SiO₂/largely crystalline HfO₂ with an oxide layer of 50% Lu and 50% Yb", "family": "dipole layers between amorphous silica and largely crystalline hafnia", "design": {"dopant": "Lu", "codopant": "Yb", "share": 50}, "added_cations_1e14_per_cm2": {"Lu": 3.63, "Yb": 3.63}, "method": "Learned potentials made this structure. NEP89 quenched the two films, and PET-MAD relaxed them, and then, with every mass set to 25 u, melted the middle of the stack at 5000 K, held it at 3200 K for 4.5 ps, cooled it to 1400 K in 9 ps and then to 100 K, and relaxed it. r²SCAN in VASP at 420 eV (PAW, Γ point, dipole correction) then relaxed it for up to 12 steps, towards 0.12 eV/Å. Atoms tagged 0 stayed where the potentials put them, and those tagged 2 moved as one body. A threshold shift is the vacuum step of a blank, which is the same stack with a layer of HfO₂, less this stack's. The learned potential is poor for open 4f shells, so it melted Lu in place of Yb, and only the DFT relaxation tells the two apart. There Yb is trivalent, with its 4f electrons held in the core, so their levels are left out of the gap. Our DFT code has no PAW file of Eu, Gd or Yb with 4f in the core, so VASP calculated these cells. The undoped ones are our DFT code's.", "check_against_measurements": "This method missed its check: for six elements, differences between mean shifts were 0.32 V off, where 0.25 was allowed and predicting no change gives 0.44. That supports a large change's direction, and not its size. The other quantities are unchecked. No measured shift was compared for Lu. No measured shift was compared for Yb.", "limits": "There is no silicon channel, gate metal or fixed charge, and the layer was put at the interface by hand. The potentials have no explicit long-range electrostatics. PET-MAD's energies favour large dipoles more than r²SCAN's do, so it probably exaggerates differences between layers. The slab's free faces can set its gap. The melt's height is fixed by an assumed volume for each oxide, which the added thickness mostly repeats.", "note": "This is one small glass. Its step scatters from glass to glass by 0.6 to 1.2 V, depending on the layer, so only the mean of many is a prediction. A state's shares are of its weight inside VASP's PAW spheres, and another division would give other shares.", "zero_of_the_shifts": "The blank only adds HfO₂ to HfO₂, which should shift nothing, yet its vacuum step lies 0.26 ± 0.05 V from that of the stack with no layer, for an unknown cause. So the zero of these shifts is unsure by about that much, and those from the blank were mostly more negative than the measured ones.", "threshold_shift_of_all_cells_V": {"mean": -0.288, "standard_error": 0.083, "cells": 128, "mean_from_the_stack_with_no_layer": -0.023}, "r2SCAN": {"vacuum_step_hafnia_less_silica_eV": -1.588, "slab_gap_eV": 4.221, "highest_filled_state_shares": {"O": 0.9, "Si": 0.0, "Hf": 0.02, "Yb": 0.05, "Lu": 0.03}, "lowest_empty_state_shares": {"O": 0.15, "Si": 0.0, "Hf": 0.85, "Yb": 0.0, "Lu": 0.0}, "threshold_shift_V": 0.312, "largest_force_left_eV_per_angstrom": 0.46, "dopants": {"Lu": {"effective_coordination_number": 5.54, "oxygen_bond_angstrom": 2.21, "share_of_its_oxygens_on_Si": 0.45, "share_of_its_oxygens_on_Hf": 0.55}, "Yb": {"effective_coordination_number": 4.86, "oxygen_bond_angstrom": 2.186, "share_of_its_oxygens_on_Si": 0.57, "share_of_its_oxygens_on_Hf": 0.48}}, "Si_O_Si_bridges": 40, "oxygens_on_one_Si": 16, "O_O_bonds": 0}, "structure_from_the_learned_potentials": {"cell_angstrom": [10.5, 10.5, 29.0], "elements": "O O O O O O Si O Si Si Si O O O O O Si Si Si O O O O O O Si Si Si O O O Si O O O O Si O O O O Si O O O O Si Si O O Si Si O O Si O O O O O Si Si Si Si O O O Si O O O Si O O Hf O O Hf Hf Hf O O O Hf O O O O Hf O O O Hf O O Hf O O O O Hf O Hf O O Hf O O O O O O Hf Hf Hf O Hf Hf O O O Hf Hf O Hf O O O Hf O Hf O O O O O O O O Hf Hf O O Hf Yb Lu Lu O Yb O O O Yb Lu Lu O O O O O O O O Yb", "tags": "01000110010010111010110110011101111010000110111101110000110000011010101022221112112112212212212122211122122221112211111112221112121121212122221111111111111111111111", "positions_angstrom": [[2.609, 7.785, 8.413], [7.846, 7.152, 9.799], [5.663, 5.964, 8.63], [4.306, 8.141, 6.465], [8.296, 1.01, 6.302], [5.983, 7.409, 11.525], [9.574, 9.758, 15.151], [8.242, 5.737, 7.625], [5.286, 4.387, 8.564], [8.908, 4.117, 11.599], [10.488, 8.053, 6.579], [6.395, 3.799, 7.555], [5.453, 2.204, 12.96], [2.153, 3.563, 5.845], [5.282, 3.999, 10.108], [1.257, 9.813, 9.582], [1.695, 5.986, 11.346], [8.825, 5.439, 6.139], [1.282, 8.219, 9.212], [3.838, 4.085, 7.902], [5.007, 0.888, 10.629], [3.302, 5.931, 11.712], [0.274, 1.742, 6.135], [9.713, 10.173, 13.545], [7.626, 0.803, 12.389], [6.728, 1.001, 6.632], [0.624, 3.317, 6.379], [3.982, 9.349, 14.234], [8.373, 8.691, 11.947], [10.103, 8.188, 15.129], [6.477, 1.127, 8.26], [5.811, 0.152, 9.43], [9.913, 3.298, 12.534], [6.903, 9.662, 10.148], [4.513, 10.251, 13.007], [6.797, 8.0, 7.649], [0.431, 3.594, 9.555], [1.538, 8.068, 6.061], [9.853, 0.628, 8.33], [2.889, 5.972, 6.39], [6.051, 10.086, 6.208], [6.035, 6.872, 14.846], [0.851, 2.043, 9.949], [4.785, 4.361, 5.485], [2.94, 1.721, 12.221], [1.352, 4.592, 10.503], [4.405, 1.144, 12.148], [0.21, 0.559, 9.696], [9.567, 6.902, 5.841], [9.402, 3.904, 10.029], [8.85, 10.284, 12.194], [7.17, 8.208, 10.845], [9.976, 4.324, 5.809], [4.895, 9.647, 8.53], [7.15, 6.618, 8.442], [6.222, 2.207, 5.648], [2.853, 6.725, 16.016], [1.212, 7.301, 10.522], [7.487, 4.775, 5.376], [0.604, 3.731, 7.934], [3.409, 4.463, 6.368], [5.507, 8.925, 7.211], [6.265, 3.812, 5.934], [7.105, 2.249, 12.886], [5.754, 6.621, 16.472], [0.049, 7.833, 8.231], [7.4, 3.436, 11.805], [2.859, 7.511, 6.83], [8.674, 5.633, 12.034], [9.984, 9.557, 6.23], [9.762, 0.252, 10.967], [9.77, 0.587, 6.723], [9.018, 3.327, 21.61], [2.025, 8.578, 21.617], [7.268, 9.992, 22.095], [3.768, 0.932, 23.624], [7.397, 4.595, 16.206], [3.938, 0.802, 17.364], [2.157, 3.224, 19.399], [5.52, 2.079, 23.198], [2.182, 4.755, 17.999], [9.022, 1.933, 17.352], [3.773, 8.624, 23.575], [7.352, 0.658, 17.336], [2.575, 8.549, 14.008], [2.021, 5.856, 21.807], [7.271, 6.183, 23.619], [0.404, 4.674, 19.91], [7.27, 4.742, 22.094], [2.02, 3.329, 21.613], [2.449, 4.245, 14.103], [5.523, 3.325, 21.611], [3.769, 9.991, 22.099], [5.55, 4.749, 18.221], [9.02, 8.576, 21.613], [7.373, 5.653, 17.993], [0.271, 6.183, 23.622], [5.518, 0.605, 21.81], [7.27, 0.934, 23.62], [0.308, 2.127, 19.498], [0.262, 5.697, 18.128], [9.139, 6.904, 18.343], [9.019, 2.08, 23.195], [3.771, 3.374, 23.569], [3.893, 7.436, 18.88], [2.022, 7.328, 23.199], [2.02, 0.606, 21.809], [0.269, 0.934, 23.622], [3.772, 6.181, 23.62], [7.15, 2.008, 19.111], [7.379, 4.507, 19.929], [3.752, 4.383, 20.054], [0.27, 9.993, 22.098], [3.77, 4.742, 22.093], [8.779, 8.558, 19.471], [6.873, 7.375, 19.066], [5.517, 3.272, 19.552], [8.937, 3.018, 19.434], [5.321, 5.581, 13.979], [1.224, 7.485, 18.073], [3.996, 2.003, 19.099], [5.521, 7.328, 23.195], [2.02, 2.079, 23.197], [0.269, 8.624, 23.573], [3.972, 5.905, 17.452], [3.76, 9.774, 20.048], [5.558, 10.083, 17.933], [9.02, 0.603, 21.807], [2.163, 8.641, 19.444], [5.518, 8.577, 21.61], [5.468, 8.744, 19.472], [7.211, 9.724, 20.066], [5.521, 5.854, 21.805], [9.076, 4.395, 18.023], [7.267, 8.625, 23.57], [2.142, 2.139, 17.401], [7.27, 3.376, 23.571], [0.281, 4.951, 16.222], [0.267, 3.376, 23.568], [0.27, 4.744, 22.095], [9.021, 7.328, 23.198], [9.021, 5.855, 21.808], [0.276, 9.503, 19.869], [1.937, 3.76, 16.008], [1.351, 2.805, 13.048], [0.292, 0.588, 17.996], [9.19, 3.407, 15.786], [2.285, 9.948, 17.885], [5.415, 5.404, 11.645], [5.638, 1.772, 16.598], [7.56, 7.051, 14.455], [7.585, 2.678, 14.362], [5.771, 3.602, 15.362], [3.003, 6.322, 13.905], [9.336, 7.106, 13.328], [8.113, 10.28, 15.653], [0.975, 6.213, 12.799], [5.051, 8.122, 14.434], [3.951, 4.182, 16.244], [3.67, 10.197, 15.61], [0.63, 2.566, 15.037], [8.855, 9.952, 18.117], [0.32, 10.386, 15.981], [1.684, 8.636, 16.054]]}, "structure_after_r2SCAN": {"cell_angstrom": [10.5, 10.5, 29.0], "elements": "O O O O O O Si O Si Si Si O O O O O Si Si Si O O O O O O Si Si Si O O O Si O O O O Si O O O O Si O O O O Si Si O O Si Si O O Si O O O O O Si Si Si Si O O O Si O O O Si O O Hf O O Hf Hf Hf O O O Hf O O O O Hf O O O Hf O O Hf O O O O Hf O Hf O O Hf O O O O O O Hf Hf Hf O Hf Hf O O O Hf Hf O Hf O O O Hf O Hf O O O O O O O O Hf Hf O O Hf Yb Lu Lu O Yb O O O Yb Lu Lu O O O O O O O O Yb", "tags": "01000110010010111010110110011101111010000110111101110000110000011010101022221112112112212212212122211122122221112211111112221112121121212122221111111111111111111111", "positions_angstrom": [[2.609, 7.785, 8.413], [7.865, 7.093, 9.795], [5.663, 5.964, 8.63], [4.306, 8.141, 6.465], [8.296, 1.01, 6.302], [5.975, 7.529, 11.495], [9.721, 9.422, 14.888], [8.242, 5.737, 7.625], [5.286, 4.387, 8.564], [8.722, 3.835, 11.583], [10.488, 8.053, 6.579], [6.395, 3.799, 7.555], [5.405, 1.845, 12.998], [2.153, 3.563, 5.845], [5.365, 3.979, 10.099], [1.237, 9.779, 9.607], [1.751, 5.9, 11.272], [8.825, 5.439, 6.139], [1.283, 8.19, 9.226], [3.838, 4.085, 7.902], [5.054, 0.818, 10.597], [3.347, 5.826, 11.632], [0.274, 1.742, 6.135], [9.918, 10.106, 13.392], [7.546, 0.317, 12.464], [6.728, 1.001, 6.632], [0.624, 3.317, 6.379], [4.156, 8.989, 14.055], [8.534, 8.48, 11.85], [10.211, 7.862, 14.703], [6.477, 1.127, 8.26], [5.865, 0.116, 9.408], [9.785, 3.406, 12.732], [7.016, 9.637, 10.062], [4.534, 9.894, 12.781], [6.797, 8.0, 7.649], [0.43, 3.546, 9.539], [1.538, 8.068, 6.061], [9.853, 0.628, 8.33], [2.889, 5.972, 6.39], [6.051, 10.086, 6.208], [6.144, 6.636, 14.737], [0.867, 2.001, 9.994], [4.785, 4.361, 5.485], [2.889, 1.354, 12.131], [1.372, 4.558, 10.387], [4.381, 0.86, 12.09], [0.2, 0.525, 9.69], [9.567, 6.902, 5.841], [9.406, 3.739, 10.081], [8.92, 10.072, 12.142], [7.222, 8.2, 10.804], [9.976, 4.324, 5.809], [4.895, 9.647, 8.53], [7.15, 6.618, 8.442], [6.222, 2.207, 5.648], [3.019, 6.357, 15.869], [1.233, 7.254, 10.522], [7.487, 4.775, 5.376], [0.604, 3.731, 7.934], [3.409, 4.463, 6.368], [5.507, 8.925, 7.211], [6.265, 3.812, 5.934], [7.04, 1.792, 12.857], [5.856, 6.206, 16.324], [0.049, 7.833, 8.231], [7.461, 2.798, 11.665], [2.859, 7.511, 6.83], [8.092, 5.298, 11.891], [9.984, 9.557, 6.23], [9.712, 0.273, 10.94], [9.77, 0.587, 6.723], [9.191, 2.873, 21.219], [2.198, 8.124, 21.226], [7.442, 9.538, 21.704], [3.942, 0.478, 23.233], [7.682, 4.351, 15.847], [4.068, 0.298, 17.164], [2.333, 2.756, 19.063], [5.693, 1.625, 22.807], [2.292, 4.256, 17.666], [9.141, 1.518, 17.071], [3.947, 8.169, 23.184], [7.503, 0.219, 17.068], [2.861, 8.02, 13.836], [2.195, 5.402, 21.416], [7.444, 5.728, 23.228], [0.556, 4.26, 19.579], [7.443, 4.287, 21.703], [2.194, 2.874, 21.222], [2.357, 3.764, 13.78], [5.696, 2.871, 21.22], [3.943, 9.537, 21.708], [5.748, 4.064, 17.646], [9.193, 8.122, 21.222], [7.538, 5.224, 17.679], [0.445, 5.728, 23.231], [5.692, 0.15, 21.419], [7.444, 0.479, 23.229], [0.475, 1.723, 19.146], [0.4, 5.237, 17.803], [9.284, 6.459, 17.976], [9.192, 1.625, 22.804], [3.945, 2.92, 23.178], [4.037, 6.953, 18.619], [2.196, 6.873, 22.808], [2.194, 0.152, 21.418], [0.443, 0.48, 23.231], [3.945, 5.726, 23.229], [7.33, 1.519, 18.876], [7.476, 4.055, 19.553], [3.967, 3.993, 19.619], [0.444, 9.539, 21.707], [3.944, 4.287, 21.702], [8.931, 8.095, 19.115], [7.054, 6.9, 18.785], [5.688, 2.745, 19.161], [9.093, 2.57, 19.076], [5.332, 5.486, 13.794], [1.342, 7.017, 17.802], [4.093, 1.532, 18.897], [5.694, 6.874, 22.804], [2.194, 1.625, 22.806], [0.443, 8.17, 23.182], [4.074, 5.408, 17.232], [3.942, 9.326, 19.662], [5.722, 9.584, 17.582], [9.194, 0.149, 21.416], [2.33, 8.163, 19.109], [5.692, 8.122, 21.22], [5.632, 8.255, 19.11], [7.365, 9.254, 19.693], [5.694, 5.399, 21.414], [9.233, 3.963, 17.712], [7.441, 8.171, 23.179], [2.331, 1.663, 17.119], [7.444, 2.922, 23.18], [0.439, 4.483, 15.906], [0.441, 2.921, 23.178], [0.443, 4.289, 21.704], [9.194, 6.874, 22.807], [9.194, 5.401, 21.416], [0.441, 9.079, 19.529], [2.029, 3.228, 15.712], [1.198, 2.394, 12.77], [0.43, 0.123, 17.744], [9.316, 3.008, 15.425], [2.404, 9.476, 17.592], [5.617, 5.476, 11.558], [5.74, 1.406, 16.536], [7.68, 6.727, 14.349], [7.582, 2.243, 14.304], [5.934, 3.269, 15.402], [3.072, 5.747, 13.812], [9.322, 6.632, 13.137], [8.244, 9.874, 15.402], [0.956, 5.96, 12.693], [5.42, 8.075, 14.494], [3.963, 3.877, 15.772], [3.699, 9.894, 15.365], [0.674, 2.045, 14.789], [9.017, 9.525, 17.82], [0.459, 9.934, 15.79], [1.83, 8.22, 15.756]]}, "run_times": ["melt and quench of 2 cells with the learned potential PET-MAD, 64 runs (164 atoms): 2,031 to 5,452 s each on 4 vCPUs (AMD EPYC, Intel Xeon).", "r²SCAN relaxation in VASP, 128 runs (164 atoms): 2,058 to 8,592 s each on 16 vCPUs (AMD EPYC, Intel Xeon).", "HSE06 single point in VASP, 4 runs (164 atoms): 1,301 to 2,022 s each on 16 vCPUs (AMD EPYC, Intel Xeon)."]}